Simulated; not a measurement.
{"series": "The ions of SiH₄₋ₙ(NHtBu)ₙ, in the gas", "what_changes": "the number of H ligands that NHtBu replaces, n", "about": "These values are gathered from the members' own records, and the series may have further members that aren't given here. A pair of members is compared in the methods that have both. The methods disagree on it if two put it in opposite orders, each by more than any stated margin, and it's otherwise too close to tell if one is within that margin. Signs are counted likewise. A percentage is null where the mean size is within the margin. Agreement between methods doesn't show that they're right.", "quantities": [{"quantity": "the vertical ionisation energy, in eV", "methods_and_checks": ["Single points in PySCF, in a triple-zeta basis with diffuse functions (quadruple zeta for CCSD(T)), on ωB97X-D3(BJ) structures, with a shared spin–orbit shift and, unless the value is vertical, zero-point energy. A member may never have been made. The check that follows covers only the members that are marked as within it. On 58 measured vertical ionisation energies of main-group molecules (all closed-shell, and mostly halides, hydrides and organics), ωB97M-V is off by a mean of 0.14 eV (1.3%), which passes the limit of 3% that was set beforehand, as do its trends."], "members": [{"member": "SiH4", "note": "It's within the check.", "ωB97M-V": 12.59, "PBE0-D3(BJ)": 12.42, "r²SCAN-D4": 12.29, "B2GP-PLYP-D3(BJ)": 12.68, "CCSD(T)": 12.81}, {"member": "SiH3(NHtBu)", "ωB97M-V": 8.8, "PBE0-D3(BJ)": 8.58, "r²SCAN-D4": 8.47, "B2GP-PLYP-D3(BJ)": 8.79, "CCSD(T)": 8.89}, {"member": "SiH2(NHtBu)2", "ωB97M-V": 8.42, "PBE0-D3(BJ)": 7.99, "r²SCAN-D4": 7.75, "B2GP-PLYP-D3(BJ)": 8.22}], "agreement": {"margin": 0.05, "all methods": {"on_each_member's_sign": {"agree": 3, "disagree": 0}, "on_each_pair's_order": {"agree": 3, "disagree": 0}}, "PBE0-D3(BJ) against ωB97M-V": {"on_each_member's_sign": {"agree": 3, "disagree": 0}, "on_each_pair's_order": {"agree": 3, "disagree": 0}, "mean_difference": -0.273, "mean_absolute_difference_as_percent_of_the_mean_size": 2.8, "mean_absolute_difference_in_changes_between_members_as_percent_of_their_mean_size": 6.2}, "r²SCAN-D4 against ωB97M-V": {"on_each_member's_sign": {"agree": 3, "disagree": 0}, "on_each_pair's_order": {"agree": 3, "disagree": 0}, "mean_difference": -0.433, "mean_absolute_difference_as_percent_of_the_mean_size": 4.4, "mean_absolute_difference_in_changes_between_members_as_percent_of_their_mean_size": 8.9}, "B2GP-PLYP-D3(BJ) against ωB97M-V": {"on_each_member's_sign": {"agree": 3, "disagree": 0}, "on_each_pair's_order": {"agree": 3, "disagree": 0}, "mean_difference": -0.04, "mean_absolute_difference_as_percent_of_the_mean_size": 1.0, "mean_absolute_difference_in_changes_between_members_as_percent_of_their_mean_size": 7.0}, "CCSD(T) against ωB97M-V": {"on_each_member's_sign": {"agree": 2, "disagree": 0}, "on_each_pair's_order": {"agree": 1, "disagree": 0}, "mean_difference": 0.155, "mean_absolute_difference_as_percent_of_the_mean_size": 1.4, "mean_absolute_difference_in_changes_between_members_as_percent_of_their_mean_size": 3.4}}}, {"quantity": "the adiabatic ionisation energy, in eV", "methods_and_checks": ["Single points in PySCF, in a triple-zeta basis with diffuse functions (quadruple zeta for CCSD(T)), on ωB97X-D3(BJ) structures, with a shared spin–orbit shift and, unless the value is vertical, zero-point energy. A member may never have been made. Each ion has the lowest form that any start reached. Other isomers weren't searched for, and may lie lower. The check that follows covers only the members that are marked as within it. On 34 measured adiabatic ionisation energies of main-group molecules (mostly small hydrides, halides and alkyls, and none of Ga, In, Sn or Zn), ωB97M-V is off by a mean of 0.16 eV (1.6%), which passes the limit of 3% that was set beforehand, as do its trends."], "members": [{"member": "SiH4", "note": "SiH4⁺ has 1 new H–H contact at a bonding distance (0.79 Å). So this value isn't comparable with an intact ion's.", "ωB97M-V": 10.89, "PBE0-D3(BJ)": 10.78, "r²SCAN-D4": 10.77, "B2GP-PLYP-D3(BJ)": 10.85, "CCSD(T)": 10.97}, {"member": "SiH3(NHtBu)", "ωB97M-V": 8.34, "PBE0-D3(BJ)": 8.16, "r²SCAN-D4": 8.08, "B2GP-PLYP-D3(BJ)": 8.31, "CCSD(T)": 8.41}, {"member": "SiH2(NHtBu)2", "ωB97M-V": 7.97, "PBE0-D3(BJ)": 7.72, "r²SCAN-D4": 7.57, "B2GP-PLYP-D3(BJ)": 7.93}], "agreement": {"margin": 0.05, "all methods": {"on_each_member's_sign": {"agree": 3, "disagree": 0}, "on_each_pair's_order": {"agree": 3, "disagree": 0}}, "PBE0-D3(BJ) against ωB97M-V": {"on_each_member's_sign": {"agree": 3, "disagree": 0}, "on_each_pair's_order": {"agree": 3, "disagree": 0}, "mean_difference": -0.18, "mean_absolute_difference_as_percent_of_the_mean_size": 2.0, "mean_absolute_difference_in_changes_between_members_as_percent_of_their_mean_size": 4.8}, "r²SCAN-D4 against ωB97M-V": {"on_each_member's_sign": {"agree": 3, "disagree": 0}, "on_each_pair's_order": {"agree": 3, "disagree": 0}, "mean_difference": -0.26, "mean_absolute_difference_as_percent_of_the_mean_size": 2.9, "mean_absolute_difference_in_changes_between_members_as_percent_of_their_mean_size": 9.6}, "B2GP-PLYP-D3(BJ) against ωB97M-V": {"on_each_member's_sign": {"agree": 3, "disagree": 0}, "on_each_pair's_order": {"agree": 3, "disagree": 0}, "mean_difference": -0.0367, "mean_absolute_difference_as_percent_of_the_mean_size": 0.4, "mean_absolute_difference_in_changes_between_members_as_percent_of_their_mean_size": 0.3}, "CCSD(T) against ωB97M-V": {"on_each_member's_sign": {"agree": 2, "disagree": 0}, "on_each_pair's_order": {"agree": 1, "disagree": 0}, "mean_difference": 0.075, "mean_absolute_difference_as_percent_of_the_mean_size": 0.8, "mean_absolute_difference_in_changes_between_members_as_percent_of_their_mean_size": 0.4}}}, {"quantity": "the peak of the total cross section for ionisation by electrons, in Å²", "methods_and_checks": ["The binary-encounter-Bethe (BEB) model, on PySCF's Hartree–Fock orbitals with its threshold moved to DFT's ionisation energy, or on G₀W₀'s levels from ωB97X-D3(BJ). Both have core potentials beyond Ne. On 13 measured peak cross sections of main-group molecules (etchants, CO2 and halides of Si, Ga, Ge and Sn), BEB on Hartree–Fock's levels is off by a mean of 1.54 Å² (20.6%), and it misses the limits that were set beforehand (20% in values, 50% in their differences, and 85% of those with the right sign). On those 13, BEB on G₀W₀'s levels is off by 22.7%, and misses the limits too. On 7 more (alcohols, oxides of nitrogen and C2H2), which are too few to judge, the two are off by 12.5% and 20.6%, or 16.1% and 19.5% with a rough value for SiMe4."], "members": [{"member": "SiH4", "BEB on Hartree–Fock's levels": 5.17, "BEB on G₀W₀'s levels": 5.05}, {"member": "SiH3(NHtBu)", "BEB on Hartree–Fock's levels": 16.8, "BEB on G₀W₀'s levels": 18.5}, {"member": "SiH2(NHtBu)2", "BEB on Hartree–Fock's levels": 28.9, "BEB on G₀W₀'s levels": 32.7}], "agreement": {"BEB on G₀W₀'s levels against BEB on Hartree–Fock's levels": {"on_each_member's_sign": {"agree": 3, "disagree": 0}, "on_each_pair's_order": {"agree": 3, "disagree": 0}, "mean_difference": 1.79, "mean_absolute_difference_as_percent_of_the_mean_size": 11.0, "mean_absolute_difference_in_changes_between_members_as_percent_of_their_mean_size": 16.5}}}, {"quantity": "the mean static electronic polarisability, in Å³", "methods_and_checks": ["ωB97M-V without its VV10 term, in PySCF, with all electrons in x2c-TZVPPall and diffuse functions. The polarisability is the electronic part alone, from the dipole in small static fields. The check that follows covers only the members that are marked as within it. On 16 measured polarisabilities (of hydrides, halides, three metallocenes and OsO4), ωB97M-V is off by a mean of 0.31 Å³ (3.6%), which passes the limit of 6% that was set beforehand, as do its trends."], "members": [{"member": "SiH4", "note": "It's within the check.", "ωB97M-V": 4.61}, {"member": "SiH3(NHtBu)", "ωB97M-V": 12.9}, {"member": "SiH2(NHtBu)2", "ωB97M-V": 21.2}]}]}